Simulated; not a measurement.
{"formula": "HgAuUTe3", "space_group": "Cmcm", "property": "plasma frequency and Fermi velocity", "method": {"name": "r²SCAN+rVV10", "program": "The DFT code and BoltzTraP2 26.3.1", "known_error": "In our tests on 28 metals, its plasma frequencies missed the measured ones by 13% in the median and were mostly too high, most of all in the magnets Fe and FeSn, at 1.7 and 2.6 times the measured."}, "notes": ["BoltzTraP2 interpolated the bands from 783 irreducible k-points. The sums over the Fermi surface are at 300 K, without spin–orbit coupling. The plasma frequency is Drude's, unscreened. All electrons are taken to have one mean free path λ, which isn't calculated. Correlations that make electrons heavier are left out.", "In reality an actinide's 5f bands are much changed by spin–orbit coupling and by correlation, which are left out, so these figures are only a rough guide wherever those bands reach the Fermi level.", "These are the figures of the magnetic order that is given, and can change much with that order.", "The remaining notes are on the crystal's structure and ground state.", "A partly filled 5f shell has several states in r²SCAN, and a calculation can end in one that is up to 0.1 eV per atom above the lowest, with another gap and another ranking of the magnetic orders. In our tests, r²SCAN's volumes for metals with moments on uranium ran from 4% too small to 7% too large.", "DFT can miss strong correlation in the 5f bands of uranium, so the real states at the Fermi level may be quite different.", "r²SCAN+rVV10 can give a metal moments that are too large, or that the real one lacks, and can choose the wrong order."], "caution": "The crystal's structure or ground state is in some doubt; see the notes after the results.", "values": {"plasma_frequency_eV": 1.97, "rms_fermi_velocity_1e5_m_per_s": 3.84, "resistivity_times_mean_free_path_1e-16_ohm_m2": 52.6, "lowest_plasma_frequency_eV": 1.07, "highest_plasma_frequency_eV": 3.04, "resistivity_times_mean_free_path_along_best_axis_1e-16_ohm_m2": 23.1, "resistivity_times_mean_free_path_along_worst_axis_1e-16_ohm_m2": 146, "spin_polarisation_of_current_percent": -2}, "structure": {"cell": {"a": 4.151, "b": 15.183, "c": 11.051}, "sites": [["Hg", "4c", 0, 0.2509, 0.25], ["Au", "4c", 0, 0.5286, 0.25], ["U", "4a", 0, 0, 0], ["Te", "4c", 0, 0.9055, 0.25], ["Te", "8f", 0, 0.3571, 0.5593]], "relaxed_in": "r²SCAN+rVV10", "starting_structure": "a calculated one from the Alexandria database"}, "ground_state": {"method": "r²SCAN+rVV10", "program": "dft", "energy_above_hull_meV_per_atom": 89, "magnetic_order": "ferromagnetic", "kind_of_order_is_decided_in_this_method": false}, "notes_on_the_results": {"notes": ["The plasma frequency is 3.04 eV along a, 1.11 along c and 1.07 along b, with a root mean square of 1.97.", "The resistivity times λ is 23.1 × 10⁻¹⁶ Ω m² along a, 145 along c and 146 along b, with a harmonic mean of 52.6.", "The mean plasma frequency is 1.38 eV for the majority spin and 1.41 eV for the minority spin, which add in squares. In these sums the two spins have 0.16 and 0.13 states per eV and atom, with root-mean-square velocities of 3.64 and 4.06 × 10⁵ m/s. With one relaxation time, the current's spin polarisation is 2%, in favour of the minority spin.", "The remaining notes are on the crystal's structure and ground state.", "The ground state's moments on uranium are the spins alone, without the orbital moments that spin–orbit coupling brings. The real moments on uranium, and their order, may be quite different, and in many such metals they vanish.", "The magnetic order is undecided, since the lowest states are too close to rank with confidence."]}, "run_times": {"this_property": ["r²SCAN+rVV10 single point with band energies, 8 runs (12 atoms, 320 k-points, spin-polarised): from 77 s (bands at 64 k-points) to 2.3 min (bands at 391 k-points) on 16 vCPUs (Intel Xeon), summing to 15 min.", "BoltzTraP2, band interpolation and Boltzmann transport, 4 runs (12 atoms, 13 bands): from 4 s (64 irreducible k-points) to 10 s (783 irreducible k-points) on 4 vCPUs (AMD EPYC), summing to 24 s.", "Together these used 4.1 vCPU-hours."]}}